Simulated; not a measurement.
{"formula": "CaBiGaB2O7", "space_group": "Cmm2", "property": "relaxed structure and formation energy", "method": {"name": "r²SCAN", "program": "dft", "known_error": "On oxides and halides in our tests, it missed measured formation enthalpies by 0.07 eV per atom and volumes by 1% on average. Its competing phases and elements may have used one too. Put on one zero, their energies agreed within 0.13 meV per atom in nine of ten, but about one magnetic run in fifty ended in another state."}, "notes": ["A learned potential took the relaxation's first steps, and DFT finished it. No distortion of lower symmetry was looked for, except any that an order of spins or orbitals brings, so the crystal may be unstable against one.", "The values with spin–orbit coupling rest on a further run, with no atom moved. All the others leave it out. In our tests on four compounds of Pb, formation energies lay 0.12 eV per atom below measured enthalpies on average without the coupling, and 0.03 below with it.", "The hull is built from a list of measured and predicted phases of these elements, in the same method. Most of those were relaxed by a learned potential and then loosely by DFT, which in a few left the potential's cell as it was.", "Without spin–orbit coupling, which lowers free atoms of Tl, Pb, Bi and Po, the cohesive energy is too high.", "A label such as B1 counts that element's sites, in the structure's order.", "Our list of phases has no other structure of this formula, so none was compared.", "The relaxed crystal is itself among the listed phases, one from the Materials Project.", "With spin–orbit coupling a gap in r²SCAN is usually too narrow, so it needn't be nearer the real one than the gap without."], "structure": {"cell": {"a": 10.483, "b": 10.482, "c": 4.794}, "sites": [["Ca", "4e", 0, 0.1622, 0], ["Bi", "4d", 0.3326, 0, 0.0084], ["Ga", "4c", 0.25, 0.25, 0.5054], ["B", "4d", 0.1311, 0, 0.4488], ["B", "4e", 0, 0.3646, 0.5611], ["O", "2a", 0, 0, 0.3476], ["O", "2b", 0, 0.5, 0.6568], ["O", "4d", 0.1448, 0, 0.7445], ["O", "4e", 0, 0.3501, 0.2695], ["O", "8f", 0.1146, 0.3068, 0.7131], ["O", "8f", 0.1923, 0.1141, 0.2986]], "relaxed_in": "r²SCAN", "before_relaxation": {"source": "a calculated one from the Materials Project", "space_group": "Cmm2", "cell": {"a": 10.585, "b": 10.59, "c": 4.833}, "sites": [["Ca", "4e", 0, 0.1626, 0], ["Bi", "4d", 0.3328, 0, 0.0069], ["Ga", "4c", 0.25, 0.25, 0.503], ["B", "4d", 0.1305, 0, 0.4483], ["B", "4e", 0, 0.3653, 0.5586], ["O", "2a", 0, 0, 0.3449], ["O", "2b", 0, 0.5, 0.6574], ["O", "4d", 0.1433, 0, 0.7436], ["O", "4e", 0, 0.352, 0.2667], ["O", "8f", 0.114, 0.3081, 0.7076], ["O", "8f", 0.1922, 0.1142, 0.2968]]}}, "values": {"formation_energy_eV_per_atom": -2.423, "energy_above_hull_meV_per_atom": 2, "cohesive_energy_eV_per_atom": 5.71, "band_gap_eV": 4.17, "gap_is_direct": false, "least_direct_gap_eV": 4.38, "density_g_per_cm3": 5.7, "volume_Å3_per_atom": 10.98, "magnetic_order": "none", "formation_energy_with_spin_orbit_eV_per_atom": -2.378, "band_gap_with_spin_orbit_eV": 3.52, "least_direct_gap_with_spin_orbit_eV": 3.71, "dimensions_of_bonding": 3, "is_polar": true, "nearest_neighbours_Å": {"B–O": 1.41, "Ga–O": 1.83, "Bi–O": 2.34, "Ca–O": 2.36}, "neighbours": {"Ca": "8 O at 2.36 to 2.59 Å", "Bi": "8 O at 2.34 to 2.67 Å", "Ga": "4 O (2 at 1.83 and 2 at 1.84 Å) [GaO₄ tetrahedron, angles 107 to 115°]", "B1 and B2": "4 O at 1.41 to 1.54 Å", "O1": "2 B at 1.46 Å (141° apart) and 2 Ca at 2.38 Å", "O2": "2 B at 1.49 Å (144° apart) and 2 Bi at 2.43 Å", "O3": "1 B at 1.43 Å, 1 Bi at 2.34 Å and 2 Ca at 2.59 Å", "O4": "1 B at 1.41 Å, 1 Ca at 2.36 Å and 2 Bi at 2.67 Å", "O5 and O6": "1 B at 1.53 to 1.54 Å, 1 Ga at 1.83 to 1.84 Å (B–O–Ga 119°), 1 Ca at 2.37 to 2.52 Å and 1 Bi at 2.35 to 2.53 Å"}, "shortest_distances_of_other_pairs_Å": {"Bi–B": 2.99, "Ca–Ca": 3.4, "Bi–Bi": 3.51, "Bi–Ga": 3.65, "Ca–Ga": 3.65, "Ca–Bi": 3.88}, "lowest_mixture_of_other_formulas": [{"formula": "CaB2O4", "space_group": "Pccn", "share_of_atoms": 0.438, "formation_energy_eV_per_atom": -2.935, "structure_is_from": "the Materials Project"}, {"formula": "Bi2Ga4O9", "space_group": "Pbam", "share_of_atoms": 0.312, "formation_energy_eV_per_atom": -1.841, "structure_is_from": "the Materials Project"}, {"formula": "CaBi2O(BO3)2", "space_group": "Pnma", "share_of_atoms": 0.25, "formation_energy_eV_per_atom": -2.261, "structure_is_from": "the Materials Project"}], "energy_above_that_mixture_meV_per_atom": 2}, "notes_on_the_results": {"notes": ["Through its 8 O, Ca shares a face with 1 Ca, edges with 4 Bi and 3 B, and corners with 4 Ga and 3 B. Through its 8 O, Bi shares a face with 1 Bi, edges with 4 Ca and 3 B, and corners with 4 Ga and 3 B. Through its 4 O, Ga shares corners with 4 Ca, 4 Bi and 4 B. Through its 4 O, B1 shares edges with 2 Ca and 1 Bi, and corners with 2 Ca, 1 Bi, 2 Ga and 1 B (B–O–B 141°). Through its 4 O, B2 shares edges with 1 Ca and 2 Bi, and corners with 1 Ca, 2 Bi, 2 Ga and 1 B (B–O–B 144°).", "The formation energy is relative to fcc Ca, rhombohedral Bi, α-Ga, α-rhombohedral B and O₂ molecules.", "No moments survive from a start with parallel spins.", "The band gap is indirect, from Γ to the zone-boundary point k = (0, 0, 0.5). The least direct gap lies at the zone-boundary point k = (0, 0, 0.5). Here k is in the reciprocal axes of the conventional cell.", "Without spin–orbit coupling, a wide gap in r²SCAN of an oxide of Bi is typically within about 10% of the measured edge of absorption."]}, "run_times": {"relaxation_and_ground_state": ["The learned potential PET-MAD, first guess at the structure, which DFT may not use (24 atoms): 11 s on 4 vCPUs (AMD EPYC).", "r²SCAN single point, 3 runs (24 atoms): from 16 s (24 k-points) to 43 s (144 k-points) on 4 vCPUs (AMD EPYC), summing to 90 s.", "r²SCAN relaxation (24 atoms, 45 k-points, 5 steps): 17 s on 16 vCPUs (AMD EPYC).", "r²SCAN single point with band energies (24 atoms, 45 k-points, bands at 46 k-points): 15 s on 16 vCPUs (AMD EPYC).", "r²SCAN single point with band energies (24 atoms, 45 k-points, bands at 15 k-points): 24 s on 4 vCPUs (AMD EPYC).", "r²SCAN+SOC single point with band energies, 2 runs (24 atoms, 24 k-points): 25 s (with a search for the band edges over many further k-points) and 27 s (bands at 11 k-points) on 16 vCPUs (AMD EPYC).", "Together these used 31 vCPU-minutes."]}}